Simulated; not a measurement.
{"formula": "SiC", "space_group": "R3m", "property": "point defect", "of": {"defect": "interstitial H"}, "method": {"name": "HSE06 supercell at one k-point, with the atoms held where r²SCAN left them after a search in PBEsol, and corrected for its size", "program": "VASP 6.6.1, with our DFT code for the band gap and the permittivities, and pydefect 0.10.1 for the correction", "known_error": "Hydrogen's levels were 0.09 eV from measured ones on average in eight semiconductors."}, "notes": ["Charges from +1 to −1 were calculated, in a supercell of 120 atoms whose images lie 10.7 Å apart. There, at one mean-value k-point, away from Γ, VASP relaxed twelve defect structures with PBEsol, and then, with r²SCAN, the best at each charge that the defect held. A relaxation stops, often at its first step in the second functional, once it is predicted to gain under 4 meV more in the first or 8 meV in the second, and that gain is counted. One that runs out of steps may have up to 50 meV left. The size correction (after Kumagai and Oba) uses a static permittivity of 9.8 to 10.3 by axis.", "Only its likeliest places were calculated, so a lower one may have been missed. Only the nearest neighbours are listed, so longer bonds may be left out.", "The remaining notes are on the crystal's structure and ground state.", "The gap in r²SCAN is typically 20 to 30% too narrow, by our tests."], "caution": "Some of these results are doubtful; see the notes after them.", "values": {"host_band_gap_eV": 2.85, "stable_charges": [1, -1], "transition_levels": [{"charges": "+1/-1", "above_valence_band_eV": 1.79, "below_conduction_band_eV": 1.06}]}, "structure": {"cell": {"a": 3.078, "c": 37.775}, "sites": [["Si", "3a", 0, 0, 0], ["Si", "3a", 0, 0, 0.1334], ["Si", "3a", 0, 0, 0.2668], ["Si", "3a", 0, 0, 0.5334], ["Si", "3a", 0, 0, 0.7334], ["C", "3a", 0, 0, 0.05], ["C", "3a", 0, 0, 0.1833], ["C", "3a", 0, 0, 0.3167], ["C", "3a", 0, 0, 0.5835], ["C", "3a", 0, 0, 0.7835]], "relaxed_in": "r²SCAN", "starting_structure": "a calculated one from the Materials Project"}, "ground_state": {"method": "r²SCAN", "program": "our DFT code", "energy_above_hull_meV_per_atom": 0, "magnetic_order": "none"}, "notes_on_the_results": {"notes": ["VASP then ran HSE06 on three of the defect's structures and on the perfect cell, with the atoms held. Those are the states that were stable in r²SCAN or might become so, and the hybrid hasn't tested any other charge. The valence-band top is the perfect cell's highest level, moved by r²SCAN's step from its k-point to the true top, and the gap of 2.9 eV is HSE06's by our DFT code.", "As the Fermi level rises through the gap, the defect's charge goes from +1 to −1. (+1/−1) lies 1.79 eV above the valence-band top and 1.06 eV below the conduction-band bottom. It takes more than one electron at once (negative U), and there the charge 0 lies 0.65 eV higher.", "Counting from the valence-band top, the study from r²SCAN's energies, in the same gap, has (+1/−1) at 1.83 eV.", "At a charge of +1, it has 1 C at 1.12 Å. At a charge of −1, it has 4 Si at 1.78 to 1.83 Å.", "HSE06 often makes so wide a gap too narrow, by a few tenths of an eV or, in the widest, by over 2 eV, so levels may lie further from one edge or both than is given, and one just inside the true gap may be missed.", "The remaining notes are on the crystal's structure and ground state.", "Another structure of this formula is level with the crystal within the error of its estimate. The estimate rests on a stored DFT result in VASP's r²SCAN, shifted by a fit to the scale of our DFT code's r²SCAN. Only the shift depends on a structure that a learned potential relaxed."]}, "run_times": {"this_property": ["Our DFT code, r²SCAN single point (10 atoms, 121 k-points): 5 s on 4 vCPUs (AMD EPYC).", "Our DFT code, HSE06 single point with band energies (10 atoms, 121 k-points, bands at 2 k-points): 2.6 min on 16 vCPUs (AMD EPYC).", "Our DFT code, r²SCAN single point with band energies (10 atoms, 200 k-points, bands at 4 k-points): 7 s on 4 vCPUs (AMD EPYC).", "Our DFT code, r²SCAN DFPT Γ-point phonons, permittivity and Born charges with their ground state (10 atoms, 121 k-points, 256-point k-mesh for the density and further k-points of its own for the field's response): 18 s on 16 vCPUs (AMD EPYC).", "pydefect, finite-size charge corrections, 14 runs: 2 to 3 s each on 4 vCPUs, summing to 30 s.", "Its runs, timed or not, include those on the perfect crystal, and the semilocal search for the defect's structures."]}}